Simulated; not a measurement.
{"formula": "InVO4", "space_group": "P2/c", "property": "point defect", "of": {"defect": "Mg on In's site"}, "method": {"name": "HSE06 supercell at one k-point, with the atoms held where r²SCAN left them after a search in PBEsol, and corrected for its size", "program": "VASP 6.6.1, with our DFT code for the band gap and the permittivities, and pydefect 0.10.1 for the correction", "known_error": "Only two deep acceptors' levels were checked, which were 0.06 and 0.13 eV deeper than measured."}, "notes": ["Charges from +1 to −1 were calculated, in a supercell of 96 atoms whose images lie 11.0 Å apart. There, at one mean-value k-point, away from Γ, VASP relaxed nine defect structures with PBEsol, and then, with r²SCAN, the best at each charge that the defect held. A relaxation stops, often at its first step in the second functional, once it is predicted to gain under 4 meV more in the first or 8 meV in the second, and that gain is counted. One that runs out of steps may have up to 50 meV left. The size correction (after Kumagai and Oba) uses a static permittivity of 19 to 47 by axis.", "This Mg has no valence electron left to give once the defect's charge is −1, so at +1 the further holes are on the host's atoms. Only the nearest neighbours are listed, so longer bonds may be left out.", "In such a compound of V, HSE06's gap may be too wide as well as too narrow, and the levels' depths err with it.", "The remaining notes are on the crystal's structure and ground state.", "A real form can lie above another if it is made at high pressure or temperature. DFT can also misrank two forms, as r²SCAN puts rutile above anatase, and hcp Co above bcc.", "The gap in r²SCAN is typically 20 to 30% too narrow, by our tests."], "caution": "Some of these results are doubtful; see the notes after them.", "values": {"host_band_gap_eV": 3.04, "stable_charges": [1, -1], "further_charges_may_be_stable": true, "transition_levels": [{"charges": "+1/-1", "above_valence_band_eV": 0.7, "below_conduction_band_eV": 2.33}]}, "structure": {"cell": {"a": 4.737, "b": 5.632, "c": 4.942, "beta": 92.15}, "sites": [["In", "2e", 0, 0.2005, 0.25], ["V", "2f", 0.5, 0.6809, 0.25], ["O", "4g", 0.2515, 0.1235, 0.611], ["O", "4g", 0.2897, 0.4032, 0.0441]], "relaxed_in": "r²SCAN", "starting_structure": "a calculated one from the Materials Project"}, "ground_state": {"method": "r²SCAN", "program": "our DFT code", "energy_above_hull_meV_per_atom": 57, "magnetic_order": "none"}, "notes_on_the_results": {"notes": ["VASP then ran HSE06 on three of the defect's structures and on the perfect cell, with the atoms held. Those are the states that were stable in r²SCAN or might become so, and the hybrid hasn't tested any other charge. The valence-band top is the perfect cell's highest level, moved by r²SCAN's step from its k-point to the true top, and the gap of 3.0 eV is HSE06's by our DFT code.", "As the Fermi level rises through the gap, the defect's charge goes from +1 to −1. (+1/−1) lies 0.70 eV above the valence-band top and 2.33 eV below the conduction-band bottom. It takes more than one electron at once, but there the charge 0 lies 0.00 eV higher, so near that a negative U isn't shown.", "Counting from the valence-band top, the study from r²SCAN's energies, in the same gap, has (+1/−1) at 0.53 eV.", "At a charge of −1, it has 6 O at 2.05 to 2.23 Å, where In had 6 O at 2.08 to 2.30 Å. At a charge of +1, it has 5 O at 2.01 to 2.16 Å, where In had 6 O at 2.08 to 2.30 Å (of which 1 O is now 2.84 Å away), and lies 0.3 Å off the site, and two O have formed a bond of 1.55 Å.", "At a charge of +1, HSE06 leaves a force of 1.2 eV/Å, net of any in the perfect cell, on an atom, so that state might gain up to some tenths of an eV by relaxing.", "The remaining notes are on the crystal's structure and ground state.", "The crystal lies 57 meV per atom above another structure of this formula, a measured one (COD 2106117) in space group Cmcm."]}, "run_times": {"this_property": ["Our DFT code, r²SCAN single point (12 atoms, 72 k-points): 10 s on 4 vCPUs (AMD EPYC).", "Our DFT code, HSE06 single point with band energies (12 atoms, 72 k-points, bands at 2 k-points): 41 s on 16 vCPUs (AMD EPYC).", "Our DFT code, r²SCAN single point with band energies (12 atoms, 160 k-points, bands at 4 k-points): 9 s on 4 vCPUs (AMD EPYC).", "Our DFT code, r²SCAN DFPT Γ-point phonons, permittivity and Born charges with their ground state (12 atoms, 108 k-points, further k-points of its own for the field's response): 29 s on 16 vCPUs (AMD EPYC).", "pydefect, finite-size charge corrections, 18 runs: 1 to 3 s each on 4 vCPUs, summing to 39 s.", "Its runs, timed or not, include those on the perfect crystal, and the semilocal search for the defect's structures."]}}